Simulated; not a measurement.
{"formula": "Sc6Sb2TeSe3", "space_group": "C2/m", "property": "Mössbauer parameters", "of": {"nucleus": "121Sb"}, "method": {"name": "r²SCAN", "program": "dft", "known_error": "In our tests its isomer shifts missed 16 measured ones by 0.5 mm/s on average, and its quadrupole couplings missed 83 measured ones of various elements, three of them Sb's, by 10% in the median."}, "notes": ["The parameters are for atoms at rest. Velocities are for the γ ray of 37.13 keV. The coupling is eQVzz, for the ground level's tabulated quadrupole moment Q of −543 mb (Stone, IAEA, INDC(NDS)-0833, 2021).", "The isomer shift is against InSb, from the density at the nucleus by a straight line that is fitted to the measured shifts of 16 sites. In our tests that line put InSb itself at +0.47 mm/s, and not at zero. How well it ranks similar crystals hasn't been tested.", "Spin–orbit coupling is left out, which can move the gradients at and beside Sb and Te. In our tests it moved some heavy elements' by next to nothing, and Bi's in Bi₂Se₃ by over half."], "caution": "Some of these results are doubtful; see the notes after them.", "values": {"sites": {"Sb": {"isomer_shift_mm_per_s": 1.53, "quadrupole_coupling_mm_per_s": 0.23, "Vzz_1e21_V_per_m2": -0.52, "asymmetry": 0.07, "Vzz_axis": "at 47° to its shortest bond (to Sc)"}}}, "structure": {"cell": {"a": 17.513, "b": 3.999, "c": 8.049, "beta": 103.7}, "sites": [["Sc", "4i", 0.163, 0, 0.5913], ["Sc", "4i", 0.1748, 0, 0.0781], ["Sc", "4i", 0.4971, 0, 0.2731], ["Sb", "4i", 0.3334, 0, 0.6677], ["Te", "2a", 0, 0, 0], ["Se", "2c", 0, 0, 0.5], ["Se", "4i", 0.3354, 0, 0.1663]], "relaxed_in": "r²SCAN", "starting_structure": "a calculated one from the Alexandria database"}, "ground_state": {"method": "r²SCAN", "program": "dft", "energy_above_hull_meV_per_atom": 45, "magnetic_order": "none"}, "notes_on_the_results": {"notes": ["At Sb, a coarser mesh of k-points changes the quadrupole coupling by 0.02 mm/s.", "By Löwdin's projections, Sb's valence shell holds 1.59 s and 4.11 p electrons, of which the p orbital along the axis of Vzz holds 1.39 electrons, and the two across it 1.36 each on average. These counts move charge from anions to cations, so they compare only between sites with like neighbours, and to about 0.03 electron. In our tests an imbalance of under 0.2 electron followed the gradient poorly. In a few test crystals an s electron was worth about −19 mm/s of shift, and a p electron +1."]}, "run_times": {"this_property": ["r²SCAN single point with electric field gradients, 2 runs (12 atoms): 20 s (405 k-points) and 27 s (756 k-points) on 16 vCPUs (AMD EPYC).", "r²SCAN single point (12 atoms, 405 k-points): 24 s on 16 vCPUs (AMD EPYC).", "Together these used 19 vCPU-minutes."]}}